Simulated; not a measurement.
{"formula": "CaNi4P2", "space_group": "R-3m", "property": "relaxed structure and formation energy", "method": {"name": "r²SCAN", "program": "dft", "known_error": "On magnetic metals in our tests, it missed measured formation enthalpies by 0.08 eV per atom and volumes by 2% on average. Its competing phases and elements may have used any of our builds. Put on one zero, their energies agreed within 0.13 meV per atom in nine of ten, but about one magnetic run in fifty ended in another state."}, "notes": ["A learned potential took the relaxation's first steps, and DFT finished it. No distortion of lower symmetry was looked for, except any that an order of spins or orbitals brings, so the crystal may be unstable against one.", "The hull is built from a list of measured and predicted phases of these elements, in the same method. Most of those were relaxed by a learned potential and then loosely by DFT, which in a few left the potential's cell as it was.", "In our tests the cohesive energies of 22 transition metals missed by 0.4 eV per atom on average, and a compound carries its elements' errors in proportion.", "The states at the Fermi level are averaged over about 0.1 eV.", "A label such as Ni1 counts that element's sites, in the structure's order.", "The formation energy is relative to fcc Ca, ferromagnetic fcc Ni and black P (measured enthalpies usually start from red P or else from white P, which lies higher)."], "caution": "Some of these results are doubtful; see the notes after them.", "values": {"formation_energy_eV_per_atom": -0.664, "energy_above_hull_meV_per_atom": 72, "cohesive_energy_eV_per_atom": 4.59, "band_gap_eV": 0.0, "states_at_fermi_level_per_eV_per_atom": 0.57, "unenhanced_sommerfeld_coefficient_mJ_per_K2_per_mol_of_atoms": 1.33, "density_g_per_cm3": 5.88, "volume_Å3_per_atom": 13.6, "magnetic_order": "ferromagnetic", "kind_of_order_is_decided_in_this_method": false, "net_moment_μB_per_formula_unit": 1.26, "dimensions_of_bonding": 3, "is_polar": false, "nearest_neighbours_Å": {"Ni–P": 2.22, "Ca–P": 3.03}, "neighbours": {"Ca": "6 P at 3.03 Å [CaP₆ octahedron, angles 79 to 101°]", "Ni1": "4 P (1 at 2.23 and 3 at 2.48 Å) and 6 Ni (3 at 2.42 and 3 at 2.48 Å) [NiP₄ tetrahedron, uneven bonds, angles 101 to 117°]", "Ni2": "3 P at 2.22 Å and 3 Ni at 2.42 Å", "P": "7 Ni (3 at 2.22, 1 at 2.23 and 3 at 2.48 Å) and 3 Ca at 3.03 Å"}, "shortest_distances_of_other_pairs_Å": {"Ca–Ni": 3.12, "Ca–Ca": 3.84}, "lowest_mixture_of_other_formulas": [{"formula": "Ca2Ni7P4", "space_group": "Pmn2_1", "share_of_atoms": 0.929, "formation_energy_eV_per_atom": -0.793, "structure_is_from": "the Materials Project"}, {"formula": "Ni", "share_of_atoms": 0.071}], "energy_above_that_mixture_meV_per_atom": 72}, "structure": {"cell": {"a": 3.838, "c": 22.387}, "sites": [["Ca", "3a", 0, 0, 0], ["Ni", "6c", 0, 0, 0.1417], ["Ni", "6c", 0, 0, 0.4313], ["P", "6c", 0, 0, 0.2413]], "relaxed_in": "r²SCAN", "before_relaxation": {"source": "a calculated one from the Alexandria database", "space_group": "R-3m", "cell": {"a": 3.866, "c": 22.568}, "sites": [["Ca", "3a", 0, 0, 0], ["Ni", "6c", 0, 0, 0.1411], ["Ni", "6c", 0, 0, 0.4288], ["P", "6c", 0, 0, 0.2408]]}}, "notes_on_the_results": {"notes": ["Through its 6 P, Ca shares faces with 2 Ni, edges with 6 Ca and 6 Ni, and corners with 24 Ni. Through its 4 P, Ni1 shares a face with 1 Ca, edges with 6 Ni, and corners with 9 Ca and 12 Ni (Ni–P–Ni 87 to 150°). Through its 3 P, Ni2 shares edges with 3 Ca and 3 Ni, and corners with 3 Ca and 12 Ni (Ni–P–Ni 87 to 150°).", "Another structure of this formula, one from OQMD in space group P4_2/mnm, lies 55 meV per atom below the crystal. That structure has a formation energy of −0.719 eV per atom and 12.7 Å³ per atom, and is listed with 14 atoms in its primitive cell. On its own mesh of k-points, that structure's gap is zero in r²SCAN.", "The magnetic order is undecided, since the lowest states are too close to rank with confidence. DFT often gives a metal weak moments that the real one lacks, so this one's may not be real."]}, "run_times": {"relaxation_and_ground_state": ["The learned potential PET-OMat, first guess at the structure, which DFT may not use (7 atoms): 10 s on 4 vCPUs (AMD EPYC).", "r²SCAN single point, 11 runs: from 8 s (7 atoms, 100 k-points, spin-polarised) to 26 s (7 atoms, 432 k-points, spin-polarised, light settings) on 4 vCPUs (Intel Xeon), summing to 3.5 min.", "r²SCAN single point, 11 runs (spin-polarised): from 8 s (14 atoms, 196 k-points, light settings) to 35 s (14 atoms, 675 k-points) on 16 vCPUs (Intel Xeon), summing to 3.0 min.", "r²SCAN relaxation, 4 runs (spin-polarised): from 17 s (7 atoms, 400 k-points, 6 steps) to 44 s (14 atoms, 675 k-points, 4 steps) on 16 vCPUs (Intel Xeon), summing to 1.8 min.", "r²SCAN single point, 2 runs (7 atoms, 432 k-points, spin-polarised, light settings): 87 s to 2.2 min each on 4 vCPUs (Intel Xeon).", "r²SCAN single point with band energies (7 atoms, 1,350 k-points, bands at 276 k-points, spin-polarised): 22 s on 16 vCPUs (Intel Xeon).", "Together these used 1.9 vCPU-hours."]}}